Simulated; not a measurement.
{"formula": "Na2CeCu2Se4", "space_group": "C2/m", "property": "orbital make-up of the electronic states", "method": {"name": "r²SCAN, with Löwdin's projections of the states", "program": "our DFT code", "known_error": "In our tests on 61 crystals, our DFT code and VASP agreed within 0.05 eV on a centre and 1 point on a share nine times in ten, but another choice of orbitals often changes a share by 10 to 60% of itself, and typically moves a centre by 0.1 eV, or by 0.3 for an early metal's d and 0.7 for a metal's p."}, "notes": ["Our DFT code projects the states on free atoms' orbitals, made orthogonal by Löwdin's method, and our own script averages over energy, so counts and shares are approximate.", "A shell's centre is the mean energy of the middle 80% of its filled states, over all its element's atoms, and its marks are the means around their 10% and 90% points. Its count includes its share of the bonds, so a formally empty shell has one too.", "Energies are from the valence-band top, and states are counted down to −12 eV, or −17 for Ce 5d and Se 4p. A shell may have gaps between its marks, so its centre is a mean and needn't be a level. Weight in a distant band can pull a mark far out, and the centre too.", "The shares of the highest filled and the lowest empty state are means over any states that are degenerate with them. Those within 0.3 eV can differ, since a flatter band nearby can outweigh that state.", "The rest of the states lies in shells that aren't named, such as most elements' outer s, or in no orbital, as between the atoms. Most metals' empty p shells aren't projected on, so their neighbours' counts and shares take in part of that weight.", "The d shell of Ce is wide enough to take in part of the neighbours' states, so its weight in the filled states can be too high.", "These states are calculated without spin–orbit coupling, which would split Ce 4f and Se 4p.", "The remaining notes are on the crystal's structure and ground state.", "r²SCAN leaves the 4f electron of trivalent Ce at the Fermi level, which can make an insulator a metal. A partly filled 4f shell has several states in r²SCAN, and a calculation can end in one that is up to 0.1 eV per atom above the lowest.", "r²SCAN puts Cu's and Ag's filled d levels too high, so such a compound's gap is typically 0.6 to 1.1 eV too narrow, and can close."], "caution": "The crystal's structure or ground state is in some doubt; see the notes after the results.", "values": {"filled_shells": {"Ce 5d": {"electrons_per_atom": 2.2, "centre_eV": null, "lower_mark_eV": null, "upper_mark_eV": -1.3}, "Ce 4f": {"electrons_per_atom": 1.1, "centre_eV": -1.21, "lower_mark_eV": -2.9, "upper_mark_eV": -0.5}, "Cu 3d": {"electrons_per_atom": 9.7, "centre_eV": -2.19, "lower_mark_eV": -3.6, "upper_mark_eV": -0.9}, "Se 4p": {"electrons_per_atom": 4.8, "centre_eV": -2.96, "lower_mark_eV": -4.6, "upper_mark_eV": -0.9}}, "shares_within_0.3_eV_of_the_valence_band_top_percent": {"Se 4p": 46, "Cu 3d": 40, "Ce 4f": 10, "Ce 5d": 3, "the rest": 2}, "shares_within_0.3_eV_of_the_conduction_band_bottom_percent": {"Ce 4f": 96, "Se 4p": 2, "Ce 5d": 1, "Cu 3d": 1, "the rest": 1}, "shares_of_the_highest_filled_state_percent": {"Se 4p": 44, "Cu 3d": 34, "Ce 4f": 22, "the rest": 1}, "shares_of_the_lowest_empty_state_percent": {"Ce 4f": 99, "the rest": 1}}, "structure": {"cell": {"a": 14.633, "b": 4.027, "c": 7.544, "beta": 113.29}, "sites": [["Na", "4i", 0.1336, 0, 0.5692], ["Ce", "2a", 0, 0, 0], ["Cu", "4i", 0.3151, 0, 0.0062], ["Se", "4i", 0.2114, 0, 0.2035], ["Se", "4i", 0.4841, 0, 0.2551]], "relaxed_in": "r²SCAN", "starting_structure": "a calculated one from the Alexandria database"}, "ground_state": {"method": "r²SCAN", "program": "our DFT code", "energy_above_hull_meV_per_atom": 6, "magnetic_order": "none"}, "notes_on_the_results": {"notes": ["Part of Ce 5d lies far down, among the s bands, which pull its lower mark down to −11.9 eV, and can pull its centre too, which comes out at −3.91 eV, so neither is given as a value.", "The remaining notes are on the crystal's structure and ground state.", "Its Ce comes out tetravalent, with no moment, which is doubtful in a compound without N, O, F or Cl: in our tests Ce was trivalent in all 30 such compounds that had a gap and a measured structure, though most of their formulas ask for that. So the real crystal, if it exists, may have moments on Ce, and then a narrower gap or none, whatever the method's usual error."]}, "run_times": {"this_property": ["Our DFT code, r²SCAN single point with density of states (9 atoms, 320 k-points, 1,568-point k-mesh for the density of states): 36 s on 16 vCPUs (Intel Xeon)."]}}